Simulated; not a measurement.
{"step": "CCHCH2CCCH2CHC* + O* → CCHCH2CCCHCHC* + OH*", "face": "Ir(211)", "about": "Part of a network of reactions for the thermal atomic layer deposition of Ir on itself. The slab was cut from the crystal at rev-vdW-DF2's lattice (a = 3.859 Å), and is 8.5 Å thick, with its lowest 50% of atoms held. It has (111) terraces three atoms wide, between (100) steps. In rev-vdW-DF2's tests of this slab with Cl, CO and an adatom, a finer k-mesh than the energies' moved an energy of adsorption by up to 0.008 eV (0.4%), a wider cell (where the site was the same) by 0.009 eV (0.5%), and more held layers by 0.02 eV (1.2%), where the percentages are of those energies' mean size.", "method": "Plane-wave PAW DFT in our DFT code. rev-vdW-DF2 made the structures and vibrations, from starts that learned potentials proposed, and r²SCAN+rVV10, optB88-vdW and RPBE are single points on those structures. optB88-vdW is close kin to rev-vdW-DF2, so their agreement shows little, and RPBE has no dispersion, so it binds large fragments too weakly. A star marks what is adsorbed. Each fragment is alone in its cell on a clean face, where a film that grows is crowded and rough. Energies are electronic, with no zero-point energy unless they say so. The slab is Ir72, with its lowest 36 atoms held, in a cell of 1.09 nm² by 25 Å, with a dipole correction. Its k-mesh is 2×2 shifted for structures and 3×3 shifted for energies, which are extrapolated from a Gaussian smearing of 0.2 eV. Each energy had a search for lower electronic states. rev-vdW-DF2's also tested for a magnet, and the other methods have spin only where it found one. Wavenumbers are with the slab held still, so by the reduced mass the stretch of a bond to one of its atoms is too low, by up to about half where that atom is much the lighter. Reactants and products are each at their lowest found, and apart, from runs that aren't among those timed here. Atoms count as bonded within 1.22 times the sum of their covalent radii plus 0.1 Å, and hollows of different stacking aren't told apart.", "search": "The learned potential PET-MAD began 18 scans and 40 guesses with the bonds half made, and refined the lowest, which it also tried at 24 other places. Another learned potential climbed from 32 copies of the lowest tops. DFT tried 3 of the lowest paths, and a lower one may exist. Moves between sites and conformers are taken to be faster than the step. One calculator jumped between all these structures, which is the likely cause of any warning on its trajectory's energy.", "known_errors": ["Against 15 barriers of small molecules on Ru, Rh, Ir and NiAl, derived from measurements (three are those of functionals that match molecular beams, one of them RPBE), the mean absolute error was 0.41 eV (46% of the mean size) in rev-vdW-DF2, 0.50 (55%) in r²SCAN+rVV10, 0.35 (39%) in optB88-vdW and 0.16 (18%) in RPBE. On average rev-vdW-DF2 put the 7 from the gas 0.56 eV (77%) too low, the 5 splittings on the surface 0.29 eV (31%) too low and the 3 recombinations 0.28 eV (22%) too high. In rev-vdW-DF2, 29 differences between them of over 0.2 eV (0.87 on average) were 58% off, and 86% had the right sign. So rev-vdW-DF2 missed our pass mark (0.2 eV and 25%, with differences under 50% off and 85% right in sign). RPBE met it. Trends between faces are barely tested. No measured case had a halogen, a precursor or a large ligand, or was on Mo or a silicide.", "A random 162 steps were searched again on PET-MAD alone, about three times as hard and from another seed. In rev-vdW-DF2 its top was over 0.1 eV lower (about 14% of a typical barrier) in 24, and that much higher in 11. Only 10 of the lower ones were converged saddles that lead to the products, and those were at most 0.5 eV lower.", "As a test of the program alone, VASP made r²SCAN+rVV10 single points on the same structures for 1099 steps of smaller fragments without spin. Its barriers differed from our DFT code's by a mean 0.004 eV (0.6% of their mean size), and by at most 0.03."], "outcome": "The top is a saddle that was converged on DFT's forces, with a negative curvature along its mode. DFT relaxations from its two sides gave the structures before and after it. Those could stop at 0.05 eV/Å, so either may be a shelf and no true minimum.", "top_above_the_reactants_eV": {"rev-vdW-DF2": 1.11, "r²SCAN+rVV10": 1.19, "optB88-vdW": 1.13, "RPBE": 1.13, "range": "0.08 eV, 7% of their mean size (0.08 eV without RPBE)"}, "reaction_energy_eV": {"rev-vdW-DF2": -0.44, "r²SCAN+rVV10": -0.53, "optB88-vdW": -0.36, "RPBE": -0.49, "range": "0.17 eV, 37% of their mean size (0.17 eV without RPBE)", "signs": "agree"}, "rates": {"about": "By transition-state theory, at kT/h over the highest in free energy of the top and the two sides, with no tunnelling, diffusion or count of equivalent paths. Where two fragments meet, a constant is per site, and is to be multiplied by both coverages. The adsorbate's atoms vibrate harmonically on a rigid slab, with imaginary modes and those under 50 cm⁻¹ raised to that, which understates the entropy of what is loosely bound.", "°C": [200, 300, 400], "forward": {"rev-vdW-DF2_zero_point_change_to_the_top_eV": -0.14, "rev-vdW-DF2_prefactor_over_the_top_at_300_°C_per_s": "6.5e+12", "log10_rate_constant_per_s": {"rev-vdW-DF2": [2.5, 4.3, 5.6], "r²SCAN+rVV10": [1.6, 3.6, 5.0], "optB88-vdW": [2.2, 4.1, 5.5], "RPBE": [2.2, 4.1, 5.4], "range": [0.9, 0.7, 0.6], "range_without_RPBE": [0.9, 0.7, 0.6]}}, "backward": {"rev-vdW-DF2_zero_point_change_to_the_top_eV": -0.14, "rev-vdW-DF2_prefactor_over_the_top_at_300_°C_per_s": "3.7e+12", "log10_rate_constant_per_s": {"rev-vdW-DF2": [-2.4, 0.2, 2.1], "r²SCAN+rVV10": [-4.3, -1.3, 0.8], "optB88-vdW": [-1.8, 0.7, 2.5], "RPBE": [-3.2, -0.4, 1.5], "range": [2.5, 2.0, 1.7], "range_without_RPBE": [2.5, 2.0, 1.7]}}}, "in_rev-vdW-DF2": {"apart": {"CCHCH2CCCH2CHC*": "C to 3 Ir; C to 1 Ir (×2); C to 2 Ir (×3)", "O*": "O to 2 Ir", "CCHCH2CCCHCHC*": "C to 3 Ir (×2); C to 1 Ir (×3); C to 2 Ir (×2)", "OH*": "O to 2 Ir"}, "along_the_path": {"before": {"eV_against_the_top_on_the_structures_mesh": -0.65, "parting_C9–H11_Å": 1.11, "forming_H11–O15_Å": 2.25, "bonded": "C to 3 Ir (×2); C to 1 Ir (×2); C to 2 Ir (×2); O to 2 Ir"}, "top": {"eV_against_the_top_on_the_structures_mesh": 0.0, "parting_C9–H11_Å": 1.39, "forming_H11–O15_Å": 1.24, "bonded": "C to 3 Ir (×2); C to 1 Ir (×2); C to 2 Ir (×2); O to 2 Ir"}, "after": {"eV_against_the_top_on_the_structures_mesh": -0.46, "parting_C9–H11_Å": 2.22, "forming_H11–O15_Å": 0.99, "bonded": "C to 3 Ir (×2); C to 1 Ir; C to 2 Ir (×2); O to 2 Ir"}}, "at_the_top": {"bonds_to_the_slab_Å": {"C1–Ir(s)": [2.01, 2.01, 2.15], "C2–Ir(s)": [2.35], "C7–Ir(s)": [2.13, 2.14], "C8–Ir(s)": [2.09, 2.16], "C12–Ir(s)": [2.32], "C14–Ir(s)": [2.0, 2.06, 2.08], "O15–Ir(s)": [1.98, 2.1]}, "own_bonds_Å": {"C1–C2": 1.4, "C2–C4": 1.52, "C4–C7": 1.53, "C7–C8": 1.49, "C8–C9": 1.49, "C9–H11": 1.39, "C9–C12": 1.48, "C12–C14": 1.44, "H11–O15": 1.24}, "bader_charge_e": -1.56, "bader_charges_e": {"C1": -0.39, "C2": -0.04, "C4": 0.05, "C7": -0.2, "C8": -0.21, "C9": -0.11, "C12": -0.04, "C14": -0.38, "O15": -0.85}, "work_function_eV": {"clean": 5.53, "with_it": 4.84}, "d_band_centre_of_the_bonded_atoms_when_clean_eV": -2.13, "largest_move_of_a_slab_atom_Å": 0.17, "wavenumbers_cm-1": "1421i 181 208 254 275 299 307 343 354 383 392 445 476 494 502 527 537 594 598 640 688 783 804 847 896 914 922 981 1052 1121 1177 1191 1199 1236 1241 1276 1331 1348 1373 1402 2888 2934 2986 3019 3022", "structure_Å": "C1 0.00 0.00 0.86; C2 -0.03 -1.21 1.56; H3 0.77 -1.42 2.28; C4 -1.32 -1.97 1.82; H5 -1.76 -1.59 2.77; H6 -1.05 -3.02 2.01; C7 -2.37 -1.93 0.70; C8 -3.46 -0.92 0.64; C9 -3.84 0.10 1.65; H10 -3.28 0.04 2.59; H11 -5.12 -0.40 1.87; C12 -4.18 1.51 1.33; H13 -3.98 2.19 2.17; C14 -5.03 2.07 0.32; O15 -6.10 -1.10 1.57; Ir(s) 0.90 -1.32 -0.59; Ir(s) -1.18 0.58 -0.66; Ir(s) 1.24 1.34 0.03; Ir(s) -1.58 -2.06 -1.27; Ir(s) -3.03 -3.84 0.02; Ir(s) -3.64 -0.36 -1.36; Ir(s) -5.13 -2.16 0.04; Ir(s) -3.22 2.25 -0.65; Ir(s) -5.82 1.32 -1.36; Ir(s) -5.46 3.91 -0.55; Ir(s) -7.24 -0.45 0.09"}}, "run_times": ["a search for a fragment's poses with the learned potential PET-MAD (86 atoms): 1,109 s on 16 vCPUs (Intel Xeon).", "a search for a step's saddles with the learned potential PET-MAD (87 atoms): 778 s on 16 vCPUs (AMD EPYC).", "rev-vdW-DF2 search for a saddle and its ends in our DFT code, with the learned potential PET-MAD choosing the steps, 2 runs (87 atoms): 1,293 to 2,025 s each on 16 vCPUs (Intel Xeon).", "rev-vdW-DF2 relaxation of a slab in our DFT code (72 atoms): 37 s on 16 vCPUs (AMD EPYC).", "rev-vdW-DF2 single point on a slab in our DFT code, with a search for lower electronic states, 3 runs (72 to 87 atoms): 23 to 527 s each on 16 vCPUs (AMD EPYC).", "r²SCAN+rVV10 single point on a slab in our DFT code, with a search for lower electronic states, 2 runs (72 to 87 atoms): 120 to 179 s each on 16 vCPUs (AMD EPYC).", "optB88-vdW single point on a slab in our DFT code, with a search for lower electronic states, 2 runs (72 to 87 atoms): 48 to 112 s each on 16 vCPUs (AMD EPYC).", "RPBE single point on a slab in our DFT code, with a search for lower electronic states, 2 runs (72 to 87 atoms): 37 to 153 s each on 16 vCPUs (AMD EPYC, Intel Xeon).", "searches for saddles and their ends with a learned potential, and not DFT (87 atoms): 26 s on one shared H100.", "rev-vdW-DF2 force constants of an adsorbate by finite differences in our DFT code, 3 runs (87 atoms): 507 to 1,968 s each on 16 vCPUs (AMD EPYC, Intel Xeon)."]}